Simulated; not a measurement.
{"formula": "NbV4In", "space_group": "F-43m", "property": "Bader charges", "method": {"name": "r²SCAN, with Bader's analysis of the density", "program": "our DFT code", "known_error": "In our tests on over 100 crystals, our DFT code's and VASP's mean charges of an element differed by 0.01 e in the median, and by about 0.3 e at most, in perchlorates, where our DFT code's match a calculation with all the electrons."}, "notes": ["A Bader charge is not an oxidation state: in a salt it's usually smaller, and in an alloy it also counts how the atoms share the space.", "Our own script averages the atoms' charges, and gives any maximum of the density on a bond between two like atoms of a non-metal or metalloid to those atoms.", "Electrons between the atoms, as in an electride, count as an atom's unless the density has a maximum there."], "caution": "The crystal's structure or ground state is in some doubt; see the notes after the results.", "values": {"mean_charges_e": {"Nb": 0.37, "V": 0.02, "In": -0.45}, "mean_basin_volumes_Å3": {"Nb": 17.7, "V": 13.6, "In": 20.1}}, "structure": {"cell": {"a": 7.172}, "sites": [["Nb", "4a", 0, 0, 0], ["V", "16e", 0.6284, 0.6284, 0.6284], ["In", "4c", 0.25, 0.25, 0.25]], "relaxed_in": "r²SCAN", "starting_structure": "a calculated one from the Alexandria database"}, "ground_state": {"method": "r²SCAN", "program": "our DFT code", "energy_above_hull_meV_per_atom": 126, "magnetic_order": "antiferromagnetic", "kind_of_order_is_decided_in_this_method": false}, "notes_on_the_results": {"notes": ["The remaining notes are on the crystal's structure and ground state.", "The magnetic order is undecided, since the lowest states are too close to rank with confidence. DFT often gives a metal weak moments that the real one lacks, so this one's may not be real."]}, "run_times": {"this_property": ["Our DFT code, r²SCAN single point with Bader charges (6 atoms, 1,024 k-points, spin-polarised): 5.1 min on 4 vCPUs (Intel Xeon)."]}}